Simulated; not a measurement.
{"formula": "Ta4Fe2N", "space_group": "Fd-3m", "property": "Bader charges", "method": {"name": "r²SCAN, with Bader's analysis of the density", "program": "our DFT code", "known_error": "In our tests on over 100 crystals, our DFT code's and VASP's mean charges of an element differed by 0.01 e in the median, and by about 0.3 e at most, in perchlorates, where our DFT code's match a calculation with all the electrons."}, "notes": ["Sites are numbered by element in the order of the structure's list, and are given only where an element's atoms differ by 0.05 e or more.", "A Bader charge is not an oxidation state: in a salt it's usually smaller, and in an alloy it also counts how the atoms share the space.", "Our own script averages the atoms' charges, and gives any maximum of the density on a bond between two like atoms of a non-metal or metalloid to those atoms.", "Electrons between the atoms, as in an electride, count as an atom's unless the density has a maximum there.", "The values leave out spin–orbit coupling.", "The remaining notes are on the crystal's structure and ground state.", "r²SCAN can give a metal moments that are too large, or that the real one lacks, and can choose the wrong order."], "structure": {"origin_choice": 2, "cell": {"a": 11.626}, "sites": [["Ta", "16c", 0, 0, 0], ["Ta", "48f", 0.439, 0.125, 0.125], ["Fe", "32e", 0.2071, 0.2071, 0.2071], ["N", "16d", 0.5, 0.5, 0.5]], "relaxed_in": "r²SCAN", "starting_structure": "a calculated one from the Materials Project"}, "values": {"mean_charges_e": {"Ta": 0.81, "Fe": -0.67, "N": -1.88}, "charges_of_unlike_sites_e": {"Ta1": 0.44, "Ta2": 0.93}, "mean_basin_volumes_Å3": {"Ta": 15.2, "Fe": 13.8, "N": 10.0}}, "ground_state": {"method": "r²SCAN", "program": "our DFT code", "energy_above_hull_meV_per_atom": 0, "magnetic_order": "ferromagnetic"}, "run_times": {"this_property": ["Our DFT code, r²SCAN single point with Bader charges (28 atoms, 6×6×6 k-mesh, spin-polarised): 87 s on 16 vCPUs (AMD EPYC)."]}}